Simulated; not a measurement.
{"material": "TiAl(101) on HfSiO₄(100) (zircon structure)", "family": "metal films on ceramics with which they would react", "design": {"metal": "TiAl(101)", "substrate": "HfSiO4(100)"}, "interface": "TiAl(101) on HfSiO₄(100) (zircon structure)", "metal_structure": "L1₀", "model": "A clean film on a clean face, at 0 K. It is strained to a common cell with at least six of its atoms to a layer, and never to a smaller one or a multiple of that, even where the two lattices match, so it usually meets the face at many different sites. The work of adhesion is the work to part them, or twice the metal's surface energy if that is less. The contact angle follows from it by the Young–Dupré equation.", "method": "r²SCAN+rVV10 with PAW at 450 eV, in the DFT code. The learned potential PET-MAD searched for the face's reconstruction and the film's placing, and DFT relaxed the lowest that it found, with the ceramic's lower half held and the film's outer layers rigid. There is no dipole correction. Each material's crystal and surface energy, and an insulator's band edges, were calculated once beforehand, and aren't among this design's timed runs.", "check_against_measurements": {"summary": "This method failed its check. On 45 pairs that would react, changes in the work of adhesion were 1.3 J/m² from those of liquid drops, mostly read at second hand, where 0.45 was allowed and predicting none gives 0.94. Under half of the large changes had the right sign. The drops' works were divided by 0.78, for temperature. A real drop lies on the products of its reaction, while this film lies on the unreacted crystal. The angle was not scored, and the height and any barrier are unchecked.", "properties": {}}, "known_limit": "The work to part is the strained film's, while the metal's surface energy is the unstrained one. The contact angle, the cap on the work of adhesion and any interface energy therefore mix the two, and may be biased where the strain changes the film's area by over 5%, as it does in this cell. The size of that bias wasn't calculated.", "warnings": ["The film is perfectly ordered, and none of its elements is let gather at a face. Its contact angle is only formal."], "work_of_adhesion_J_per_m2": 1.2, "work_to_part_J_per_m2": 1.2, "work_to_part_before_sides_relax_J_per_m2": 2.01, "work_to_part_by_PET_MAD_J_per_m2": 0.93, "given_back_as_sides_relax_J_per_m2": {"film": 0.17, "ceramic": 0.64}, "contact_angle_degrees": 114, "metal_surface_energy_J_per_m2": 2.05, "ceramic_surface_energy_mean_of_both_faces_J_per_m2": 1.37, "first_layer_above_highest_ceramic_atom_angstrom": 1.68, "first_layer_to_nearest_ceramic_atom": {"Al–O": {"least_angstrom": 1.84, "mean_angstrom": 2.64, "film_atoms": 8, "film_atoms_near_the_least": 2, "near_means_within_angstrom": 0.35}, "Al–Hf": {"least_angstrom": 3.2, "mean_angstrom": 3.48, "film_atoms": 8, "film_atoms_near_the_least": 5, "near_means_within_angstrom": 0.35}, "Al–Si": {"least_angstrom": 3.2, "mean_angstrom": 3.64, "film_atoms": 8, "film_atoms_near_the_least": 4, "near_means_within_angstrom": 0.35}, "Ti–O": {"least_angstrom": 2.08, "mean_angstrom": 2.57, "film_atoms": 8, "film_atoms_near_the_least": 5, "near_means_within_angstrom": 0.35}, "Ti–Hf": {"least_angstrom": 3.18, "mean_angstrom": 3.53, "film_atoms": 8, "film_atoms_near_the_least": 5, "near_means_within_angstrom": 0.35}, "Ti–Si": {"least_angstrom": 3.14, "mean_angstrom": 3.52, "film_atoms": 8, "film_atoms_near_the_least": 4, "near_means_within_angstrom": 0.35}}, "in_the_top_angstrom_of_a_cell_of_the_bare_face": "2 O", "area_angstrom2": 117.5, "film_principal_strains": [0.052, 0.0085], "angle_as_laid_between_film_shortest_in_plane_bond_and_face_shortest_repeat_degrees": 58.8, "k_mesh": [4, 2, 1], "electron_barrier_with_HSE06_edges_eV": 2.25, "ceramic_HSE06_gap_on_its_mesh_eV": 7.3, "barrier_range_over_the_middle_atoms_eV": 0.52, "barrier_definition": "The bulk's HSE06 conduction edge, lined up on the electrostatic potential at the slab's middle atoms, less the slab's r²SCAN+rVV10 Fermi level. The range is the span of those atoms' line-ups. That span is between single sites of a thin, relaxed slab, and isn't the mean's error. In 173 test designs the innermost atoms alone moved the mean by at most about 0.25 eV.", "bulk_HSE06_and_r2SCAN_edges_seconds_on_16_CPUs": 36, "crystals": ["TiAl is indexed in P4/mmm, with a = 2.806 Å, c = 4.057 Å, as DFT relaxed it. It started from the Materials Project's entry mp-1953, which PET-MAD relaxed first."], "structure_relaxed_by_PET_MAD": {"cell_angstrom": [[5.964, 0.0, 0.0], [0.0, 19.7, 0.0], [0.0, 0.0, 28.619]], "elements": ["O", "O", "O", "O", "O", "O", "Hf", "Hf", "Hf", "Si", "Si", "Si", "O", "O", "O", "O", "O", "O", "Hf", "Hf", "Hf", "Si", "Si", "Si", "O", "O", "O", "O", "O", "O", "O", "O", "O", "O", "O", "O", "O", "O", "O", "O", "O", "O", "Hf", "Hf", "Hf", "Si", "Si", "Si", "O", "O", "O", "O", "O", "O", "Hf", "Hf", "Hf", "Si", "Si", "Si", "O", "O", "O", "O", "O", "O", "O", "O", "O", "O", "O", "O", "O", "O", "O", "O", "O", "O", "Hf", "Hf", "Hf", "O", "O", "O", "Si", "Si", "Si", "O", "O", "O", "Hf", "Hf", "Hf", "Si", "Si", "Si", "O", "O", "O", "O", "O", "O", "O", "O", "O", "O", "O", "O", "Ti", "Ti", "Ti", "Ti", "Ti", "Ti", "Ti", "Ti", "Al", "Al", "Al", "Al", "Al", "Al", "Al", "Al", "Ti", "Ti", "Ti", "Ti", "Ti", "Ti", "Ti", "Ti", "Al", "Al", "Al", "Al", "Al", "Al", "Al", "Al", "Ti", "Ti", "Ti", "Ti", "Ti", "Ti", "Ti", "Ti", "Al", "Al", "Al", "Al", "Al", "Al", "Al", "Al", "Ti", "Ti", "Ti", "Ti", "Ti", "Ti", "Ti", "Ti", "Al", "Al", "Al", "Al", "Al", "Al", "Al", "Al"], "positions_angstrom": [[2.48, 1.641, 5.5], [2.48, 8.208, 5.5], [2.48, 14.775, 5.5], [3.483, 4.925, 5.5], [3.483, 11.491, 5.5], [3.483, 18.058, 5.5], [5.156, 4.925, 6.723], [5.156, 11.491, 6.723], [5.156, 18.058, 6.723], [3.689, 1.642, 6.557], [3.689, 8.208, 6.557], [3.689, 14.775, 6.557], [4.838, 2.825, 6.553], [4.838, 9.391, 6.553], [4.838, 15.958, 6.553], [4.838, 0.458, 6.553], [4.838, 7.025, 6.553], [4.838, 13.592, 6.553], [0.808, 1.642, 6.723], [0.808, 8.208, 6.723], [0.808, 14.775, 6.723], [2.274, 4.925, 6.557], [2.274, 11.491, 6.557], [2.274, 18.058, 6.557], [1.126, 6.108, 6.553], [1.126, 12.674, 6.553], [1.126, 19.241, 6.553], [1.126, 3.742, 6.553], [1.126, 10.308, 6.553], [1.126, 16.875, 6.553], [2.705, 1.642, 7.901], [2.705, 8.208, 7.901], [2.705, 14.775, 7.901], [3.259, 4.925, 7.901], [3.259, 11.492, 7.901], [3.259, 18.058, 7.901], [5.618, 4.925, 8.747], [5.618, 11.492, 8.747], [5.618, 18.058, 8.747], [0.346, 1.642, 8.747], [0.346, 8.208, 8.747], [0.346, 14.775, 8.747], [2.237, 1.642, 9.956], [2.237, 8.208, 9.956], [2.237, 14.775, 9.956], [0.746, 4.925, 9.956], [0.746, 11.492, 9.956], [0.746, 18.058, 9.956], [1.82, 6.139, 9.956], [1.82, 12.706, 9.956], [1.82, 19.272, 9.956], [1.82, 3.711, 9.956], [1.82, 10.277, 9.956], [1.82, 16.844, 9.956], [3.728, 4.925, 9.956], [3.728, 11.492, 9.956], [3.728, 18.058, 9.956], [5.219, 1.642, 9.956], [5.219, 8.208, 9.956], [5.219, 14.775, 9.956], [4.144, 2.856, 9.956], [4.144, 9.423, 9.956], [4.144, 15.989, 9.956], [4.144, 0.427, 9.956], [4.144, 6.994, 9.956], [4.144, 13.56, 9.956], [5.657, 4.916, 11.194], [5.653, 11.488, 11.21], [5.676, 18.1, 11.216], [0.316, 1.64, 11.204], [0.305, 8.225, 11.199], [0.316, 14.738, 11.192], [2.674, 1.61, 12.034], [2.604, 8.223, 12.082], [2.621, 14.728, 12.098], [3.35, 4.904, 12.062], [3.274, 11.494, 12.044], [3.319, 18.151, 12.099], [5.255, 4.939, 13.219], [5.159, 11.492, 13.25], [5.258, 18.054, 13.265], [4.844, 2.856, 13.322], [4.744, 9.427, 13.277], [4.837, 16.012, 13.074], [3.782, 1.633, 13.212], [3.685, 8.203, 13.279], [3.745, 14.832, 13.242], [4.858, 0.426, 13.213], [4.791, 7.009, 13.232], [4.792, 13.599, 13.378], [0.803, 1.647, 13.257], [0.702, 8.179, 13.232], [0.719, 14.787, 13.226], [2.278, 4.929, 13.271], [2.184, 11.497, 13.242], [2.277, 18.022, 13.318], [1.175, 6.127, 13.226], [1.112, 12.708, 13.266], [1.198, 19.222, 13.633], [1.211, 3.711, 13.275], [1.126, 10.268, 13.378], [1.198, 16.83, 13.168], [2.697, 1.645, 14.412], [2.615, 8.136, 14.537], [2.875, 14.957, 14.608], [3.377, 5.029, 14.488], [3.272, 11.549, 14.437], [3.34, 17.896, 14.56], [7.497, 9.012, 16.225], [8.806, 6.627, 16.157], [6.03, 11.612, 16.473], [10.385, 14.16, 16.156], [7.05, 19.043, 16.104], [8.828, 16.482, 16.173], [5.61, 21.447, 16.43], [10.177, 24.035, 16.285], [5.864, 6.645, 16.267], [7.017, 23.872, 16.328], [10.66, 9.169, 16.348], [9.031, 11.585, 16.272], [5.882, 16.506, 16.228], [7.207, 14.067, 16.38], [10.306, 18.936, 16.277], [8.638, 21.495, 16.25], [10.237, 7.37, 18.497], [5.675, 24.615, 18.606], [8.865, 9.846, 18.452], [7.327, 12.308, 18.559], [10.241, 17.221, 18.492], [5.764, 14.776, 18.576], [8.733, 19.703, 18.41], [7.181, 22.157, 18.538], [7.29, 7.374, 18.491], [8.674, 24.646, 18.492], [5.901, 9.811, 18.573], [10.302, 12.362, 18.515], [7.267, 17.252, 18.448], [8.786, 14.796, 18.471], [5.762, 19.663, 18.533], [10.144, 22.197, 18.544], [5.731, 8.139, 20.811], [7.222, 25.377, 20.811], [10.204, 10.602, 20.811], [8.714, 13.064, 20.811], [5.731, 17.989, 20.811], [7.222, 15.527, 20.811], [10.204, 20.452, 20.811], [8.714, 22.914, 20.811], [8.713, 8.139, 20.811], [10.204, 25.376, 20.811], [7.222, 10.602, 20.811], [5.731, 13.064, 20.811], [8.713, 17.989, 20.811], [10.204, 15.527, 20.811], [7.222, 20.452, 20.811], [5.731, 22.914, 20.811], [7.179, 8.936, 23.119], [8.67, 6.474, 23.119], [5.688, 11.399, 23.119], [10.161, 13.861, 23.119], [7.179, 18.786, 23.119], [8.67, 16.324, 23.119], [5.688, 21.249, 23.119], [10.161, 23.711, 23.119], [5.688, 6.474, 23.119], [7.179, 23.711, 23.119], [10.161, 8.936, 23.119], [8.67, 11.399, 23.119], [5.688, 16.324, 23.119], [7.179, 13.861, 23.119], [10.161, 18.786, 23.119], [8.67, 21.248, 23.119]]}, "structure_relaxed_by_DFT": {"cell_angstrom": [[5.964, 0.0, 0.0], [0.0, 19.7, 0.0], [0.0, 0.0, 28.619]], "elements": ["O", "O", "O", "O", "O", "O", "Hf", "Hf", "Hf", "Si", "Si", "Si", "O", "O", "O", "O", "O", "O", "Hf", "Hf", "Hf", "Si", "Si", "Si", "O", "O", "O", "O", "O", "O", "O", "O", "O", "O", "O", "O", "O", "O", "O", "O", "O", "O", "Hf", "Hf", "Hf", "Si", "Si", "Si", "O", "O", "O", "O", "O", "O", "Hf", "Hf", "Hf", "Si", "Si", "Si", "O", "O", "O", "O", "O", "O", "O", "O", "O", "O", "O", "O", "O", "O", "O", "O", "O", "O", "Hf", "Hf", "Hf", "O", "O", "O", "Si", "Si", "Si", "O", "O", "O", "Hf", "Hf", "Hf", "Si", "Si", "Si", "O", "O", "O", "O", "O", "O", "O", "O", "O", "O", "O", "O", "Ti", "Ti", "Ti", "Ti", "Ti", "Ti", "Ti", "Ti", "Al", "Al", "Al", "Al", "Al", "Al", "Al", "Al", "Ti", "Ti", "Ti", "Ti", "Ti", "Ti", "Ti", "Ti", "Al", "Al", "Al", "Al", "Al", "Al", "Al", "Al", "Ti", "Ti", "Ti", "Ti", "Ti", "Ti", "Ti", "Ti", "Al", "Al", "Al", "Al", "Al", "Al", "Al", "Al", "Ti", "Ti", "Ti", "Ti", "Ti", "Ti", "Ti", "Ti", "Al", "Al", "Al", "Al", "Al", "Al", "Al", "Al"], "positions_angstrom": [[2.48, 1.641, 5.5], [2.48, 8.208, 5.5], [2.48, 14.775, 5.5], [3.483, 4.925, 5.5], [3.483, 11.491, 5.5], [3.483, 18.058, 5.5], [5.156, 4.925, 6.723], [5.156, 11.491, 6.723], [5.156, 18.058, 6.723], [3.689, 1.642, 6.557], [3.689, 8.208, 6.557], [3.689, 14.775, 6.557], [4.838, 2.825, 6.553], [4.838, 9.391, 6.553], [4.838, 15.958, 6.553], [4.838, 0.458, 6.553], [4.838, 7.025, 6.553], [4.838, 13.592, 6.553], [0.808, 1.642, 6.723], [0.808, 8.208, 6.723], [0.808, 14.775, 6.723], [2.274, 4.925, 6.557], [2.274, 11.491, 6.557], [2.274, 18.058, 6.557], [1.126, 6.108, 6.553], [1.126, 12.674, 6.553], [1.126, 19.241, 6.553], [1.126, 3.742, 6.553], [1.126, 10.308, 6.553], [1.126, 16.875, 6.553], [2.705, 1.642, 7.901], [2.705, 8.208, 7.901], [2.705, 14.775, 7.901], [3.259, 4.925, 7.901], [3.259, 11.492, 7.901], [3.259, 18.058, 7.901], [5.618, 4.925, 8.747], [5.618, 11.492, 8.747], [5.618, 18.058, 8.747], [0.346, 1.642, 8.747], [0.346, 8.208, 8.747], [0.346, 14.775, 8.747], [2.237, 1.642, 9.956], [2.237, 8.208, 9.956], [2.237, 14.775, 9.956], [0.746, 4.925, 9.956], [0.746, 11.492, 9.956], [0.746, 18.058, 9.956], [1.82, 6.139, 9.956], [1.82, 12.706, 9.956], [1.82, 19.272, 9.956], [1.82, 3.711, 9.956], [1.82, 10.277, 9.956], [1.82, 16.844, 9.956], [3.728, 4.925, 9.956], [3.728, 11.492, 9.956], [3.728, 18.058, 9.956], [5.219, 1.642, 9.956], [5.219, 8.208, 9.956], [5.219, 14.775, 9.956], [4.144, 2.856, 9.956], [4.144, 9.423, 9.956], [4.144, 15.989, 9.956], [4.144, 0.427, 9.956], [4.144, 6.994, 9.956], [4.144, 13.56, 9.956], [5.644, 4.923, 11.17], [5.633, 11.484, 11.176], [5.661, 18.084, 11.19], [0.339, 1.631, 11.169], [0.322, 8.21, 11.169], [0.335, 14.748, 11.162], [2.668, 1.589, 12.001], [2.613, 8.193, 12.045], [2.616, 14.739, 12.071], [3.352, 4.9, 12.027], [3.287, 11.477, 12.003], [3.32, 18.114, 12.052], [5.26, 4.914, 13.234], [5.156, 11.48, 13.287], [5.263, 18.042, 13.286], [4.856, 2.842, 13.212], [4.744, 9.412, 13.213], [4.847, 15.995, 13.051], [3.796, 1.615, 13.164], [3.692, 8.189, 13.244], [3.746, 14.822, 13.217], [4.859, 0.401, 13.119], [4.794, 6.99, 13.197], [4.781, 13.576, 13.252], [0.811, 1.632, 13.279], [0.709, 8.168, 13.231], [0.721, 14.757, 13.234], [2.28, 4.917, 13.233], [2.173, 11.478, 13.175], [2.283, 17.998, 13.277], [1.183, 6.116, 13.187], [1.118, 12.698, 13.162], [1.223, 19.212, 13.559], [1.223, 3.696, 13.208], [1.122, 10.243, 13.25], [1.201, 16.808, 13.132], [2.727, 1.66, 14.378], [2.615, 8.134, 14.498], [2.863, 14.95, 14.578], [3.387, 5.02, 14.445], [3.226, 11.499, 14.4], [3.372, 17.869, 14.502], [7.445, 9.044, 16.184], [8.761, 6.681, 16.155], [5.988, 11.65, 16.47], [10.346, 14.182, 16.229], [6.979, 19.092, 16.122], [8.768, 16.542, 16.137], [5.615, 21.487, 16.392], [10.141, 24.071, 16.254], [5.861, 6.684, 16.26], [7.008, 23.929, 16.341], [10.63, 9.211, 16.355], [9.043, 11.606, 16.237], [5.854, 16.555, 16.235], [7.174, 14.104, 16.332], [10.25, 18.985, 16.238], [8.602, 21.52, 16.211], [10.217, 7.413, 18.464], [5.644, 24.665, 18.6], [8.836, 9.885, 18.396], [7.341, 12.374, 18.523], [10.218, 17.283, 18.445], [5.735, 14.844, 18.554], [8.684, 19.752, 18.379], [7.143, 22.203, 18.534], [7.246, 7.42, 18.49], [8.64, 24.689, 18.488], [5.876, 9.862, 18.564], [10.274, 12.398, 18.519], [7.228, 17.316, 18.45], [8.748, 14.868, 18.45], [5.711, 19.728, 18.518], [10.114, 22.238, 18.512], [5.69, 8.175, 20.78], [7.181, 25.413, 20.78], [10.163, 10.638, 20.78], [8.672, 13.1, 20.78], [5.69, 18.025, 20.78], [7.181, 15.563, 20.78], [10.163, 20.488, 20.78], [8.672, 22.95, 20.78], [8.672, 8.175, 20.78], [10.163, 25.413, 20.78], [7.181, 10.638, 20.78], [5.69, 13.1, 20.78], [8.672, 18.025, 20.78], [10.163, 15.563, 20.78], [7.181, 20.488, 20.78], [5.69, 22.95, 20.78], [7.138, 8.972, 23.088], [8.628, 6.51, 23.088], [5.646, 11.435, 23.088], [10.12, 13.897, 23.088], [7.138, 18.822, 23.088], [8.628, 16.36, 23.088], [5.646, 21.285, 23.088], [10.12, 23.747, 23.088], [5.646, 6.51, 23.088], [7.138, 23.747, 23.088], [10.12, 8.972, 23.088], [8.628, 11.435, 23.088], [5.646, 16.36, 23.088], [7.138, 13.897, 23.088], [10.12, 18.822, 23.088], [8.628, 21.285, 23.088]]}, "notes_on_the_results": {"warnings": ["By PET-MAD's energies of known phases, these two would react, by 0.28 eV an atom. This is their contact before any new phase has grown."]}, "run_times": ["search of a film's placings with PET-MAD (172 atoms): 181 s on 16 vCPUs (AMD EPYC).", "r²SCAN+rVV10 relaxation of a slab, 5 runs (64 to 172 atoms): 50 to 981 s each on 16 vCPUs (AMD EPYC, Intel Xeon).", "r²SCAN+rVV10 levels of a slab (172 atoms): 343 s on 16 vCPUs (Intel Xeon)."]}